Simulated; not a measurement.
{"formula": "C16H12Cl4N2", "space_group": "P2_1/c", "property": "electric field gradients and quadrupole couplings", "method": {"name": "r²SCAN+rVV10", "program": "dft", "known_error": "In our tests on 74 crystals, 83 quadrupole couplings of various elements lay typically 10% from the measured ones, and within 25% four times in five, though small ones can be far off."}, "notes": ["The gradients are for atoms at rest. Vzz is the tensor's principal value of largest size. A coupling is the size of eQVzz/h, for the isotope's tabulated quadrupole moment Q (Stone, IAEA, INDC(NDS)-0833, 2021). A site's number counts its element's sites in the structure's order.", "Our tests had no ²H, and no ¹⁴N in a molecule. Where water or a CH₃, NH₃ or NH₄ group turns, a measured coupling is an average, and can be far smaller.", "The remaining notes are on the crystal's structure and ground state.", "In a crystal of molecules, the gap in r²SCAN+rVV10 was typically 35 to 45% narrower than by G₀W₀ in our tests."], "values": {"sites": {"C1": {"Vzz_1e21_V_per_m2": 1.96, "asymmetry": 0.48}, "C2": {"Vzz_1e21_V_per_m2": 3.24, "asymmetry": 0.17}, "C3": {"Vzz_1e21_V_per_m2": 2.67, "asymmetry": 0.32}, "C4": {"Vzz_1e21_V_per_m2": 3.27, "asymmetry": 0.01}, "C5": {"Vzz_1e21_V_per_m2": 1.96, "asymmetry": 0.25}, "C6": {"Vzz_1e21_V_per_m2": -3.59, "asymmetry": 0.52}, "C7": {"Vzz_1e21_V_per_m2": -3.39, "asymmetry": 0.61}, "C8": {"Vzz_1e21_V_per_m2": 1.98, "asymmetry": 0.25}, "H1": {"Vzz_1e21_V_per_m2": 2.66, "asymmetry": 0.05, "isotope": "2H", "quadrupole_coupling_size_MHz": 0.184, "highest_NQR_line_MHz": 0.14}, "H2": {"Vzz_1e21_V_per_m2": 2.85, "asymmetry": 0.03, "isotope": "2H", "quadrupole_coupling_size_MHz": 0.197, "highest_NQR_line_MHz": 0.149}, "H3": {"Vzz_1e21_V_per_m2": 2.59, "asymmetry": 0.06, "isotope": "2H", "quadrupole_coupling_size_MHz": 0.179, "highest_NQR_line_MHz": 0.137}, "H4": {"Vzz_1e21_V_per_m2": 2.82, "asymmetry": 0.05, "isotope": "2H", "quadrupole_coupling_size_MHz": 0.195, "highest_NQR_line_MHz": 0.148}, "H5": {"Vzz_1e21_V_per_m2": 2.6, "asymmetry": 0.07, "isotope": "2H", "quadrupole_coupling_size_MHz": 0.18, "highest_NQR_line_MHz": 0.138}, "H6": {"Vzz_1e21_V_per_m2": 2.87, "asymmetry": 0.08, "isotope": "2H", "quadrupole_coupling_size_MHz": 0.199, "highest_NQR_line_MHz": 0.153}, "N": {"Vzz_1e21_V_per_m2": -9.39, "asymmetry": 0.27, "isotope": "14N", "quadrupole_coupling_size_MHz": 4.64, "highest_NQR_line_MHz": 3.8}, "Cl1": {"Vzz_1e21_V_per_m2": 34.9, "asymmetry": 0.13, "Vzz_axis": "towards a neighbouring C", "isotope": "35Cl", "quadrupole_coupling_size_MHz": 69.0, "highest_NQR_line_MHz": 34.6}, "Cl2": {"Vzz_1e21_V_per_m2": 35.4, "asymmetry": 0.14, "Vzz_axis": "towards a neighbouring C", "isotope": "35Cl", "quadrupole_coupling_size_MHz": 69.8, "highest_NQR_line_MHz": 35.0}}}, "structure": {"cell": {"a": 13.332, "b": 4.443, "c": 14.726, "beta": 117.59}, "sites": [["C", "4e", 0.0412, 0.0669, 0.052], ["C", "4e", 0.1389, 0.0558, 0.7985], ["C", "4e", 0.1709, 0.2579, 0.8781], ["C", "4e", 0.1787, 0.7095, 0.687], ["C", "4e", 0.2169, 0.5711, 0.2705], ["C", "4e", 0.2844, 0.1632, 0.4327], ["C", "4e", 0.3303, 0.0151, 0.8277], ["C", "4e", 0.3652, 0.2184, 0.9084], ["H", "4e", -0.0026, 0.2475, 0.0705], ["H", "4e", 0.0509, 0.5111, 0.2562], ["H", "4e", 0.114, 0.1689, 0.0477], ["H", "4e", 0.1083, 0.1519, 0.398], ["H", "4e", 0.2442, 0.5875, 0.6766], ["H", "4e", 0.4536, 0.2221, 0.4513], ["N", "4e", 0.0739, 0.6602, 0.6305], ["Cl", "4e", 0.3255, 0.5809, 0.0353], ["Cl", "4e", 0.4345, 0.6356, 0.3019]], "relaxed_in": "r²SCAN+rVV10", "starting_structure": "a measured one from the Crystallography Open Database"}, "ground_state": {"method": "r²SCAN+rVV10", "program": "dft", "energy_above_hull_meV_per_atom": 312, "magnetic_order": "none"}, "notes_on_the_results": {"notes": ["By Löwdin's projections, Cl1's p orbital along the axis of Vzz holds 1.27 electrons, and the two across it 1.93 each on average; Cl2's p orbital along the axis of Vzz holds 1.27 electrons, and the two across it 1.93 each on average. These counts move charge from anions to cations, so they compare only between sites with like neighbours, and to about 0.03 electron. In our tests such counts followed large changes of a gradient, but not always those of about 10%."]}, "run_times": {"this_property": ["r²SCAN+rVV10 single point with electric field gradients (68 atoms, 60 k-points): 38 s on 16 vCPUs (Intel Xeon).", "r²SCAN+rVV10 single point (68 atoms, 60 k-points): 53 s on 16 vCPUs (Intel Xeon).", "Together these used 24 vCPU-minutes."]}}